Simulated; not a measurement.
{"formula": "BaSnO3", "space_group": "Pm-3m", "property": "the electronic and static permittivities, Born charges and optical vibrations at Γ", "method": {"name": "the dielectric response, starting from the crystal as relaxed in r²SCAN+D3", "program": "our DFT code", "run_in": "r²SCAN+D3", "as_run": ["Our DFT code calculated the response to a field and the vibrations at Γ by perturbation theory in r²SCAN+D3, for the relaxed crystal."], "by_quantity": ["birefringence: r²SCAN+D3, of the electrons alone, at long wavelengths; in size", "refractive index: r²SCAN+D3, of the electrons alone, at long wavelengths"], "in_general": "Perturbation theory gives the electronic permittivity and, except in most magnets, the Born charges. Where it can't take the ground state's functional, another stands in. Harmonic vibrations give the ions' part. Against measurements, r²SCAN's electronic permittivity was typically 5% off (HSE06's 2%), at worst 31% high or 66% low, and the top frequency 3%. Across 120 crystals, r²SCAN's static permittivity was typically 4% off below 20, and 21% above. Our DFT code gives the electrons' response and force constants. A repeat uses VASP. Our own scripts take slopes where runs give only forces or Berry phases, impose symmetry and sum rules, find the modes, and apply Gonze and Lee's formulas."}, "notes": ["Our DFT code calculated the response to a field and the vibrations at Γ by perturbation theory in r²SCAN+D3, for the relaxed crystal."], "structure": {"cell": {"a": 4.119}, "sites": [["Ba", "1a", 0, 0, 0], ["Sn", "1b", 0.5, 0.5, 0.5], ["O", "3c", 0, 0.5, 0.5]], "relaxed_in": "r²SCAN+D3", "starting_structure": "a measured one from the Crystallography Open Database"}, "values": {"electronic_permittivity": 4.32, "static_permittivity": 17.8, "refractive_index": 2.078, "birefringence": 0, "lowest_optical_vibration_at_Γ_in_cm⁻¹": 134, "highest_vibration_at_Γ_without_the_longitudinal_shift_in_cm⁻¹": 628, "highest_vibration_at_Γ_with_the_longitudinal_shift_in_cm⁻¹": 722}, "notes_on_the_results": {"notes": ["Electronic permittivity ε∞, with the ions held: 4.32. Well below the gap and above the vibrations, the mean gives a refractive index of 2.078.", "Born charges in e, as means over directions: Ba +2.75, Sn +4.43, O −2.39 (principal values −3.32, −1.93 and −1.93).", "Static permittivity, with the ions free and the cell held: 17.8. Of the 13.5 that the ions add to the mean, 8.03 comes from the vibration at 250 cm⁻¹ (kinetic energy 75% O and 25% Sn) and 4.45 from that at 134 cm⁻¹ (55% Ba, 31% Sn and 15% O). The polar vibrations' mean frequency, weighted by what each adds and taken over inverse squares, is 189 cm⁻¹.", "Optical vibrations at Γ, without the longitudinal shift, in cm⁻¹: 134* (×3), 232 (×3), 250* (×3), 628* (×3). Those marked * are infrared-active. The lowest one's kinetic energy is 55% Ba, 31% Sn and 15% O, and the highest one's 95% O. With the field that a long polar wave brings, the highest frequency in any direction is 722 cm⁻¹."]}, "run_times": {"this_calculation": ["Our DFT code, r²SCAN+D3 DFPT Γ-point phonons, permittivity and Born charges with their ground state (5 atoms, 256 k-points, 256-point k-mesh for the field's response in a reduced basis): 2.5 min on 4 vCPUs (Intel Xeon)."]}}